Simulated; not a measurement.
{"formula": "K3Sc(PO4)2", "space_group": "P-3", "property": "large polarons", "method": {"name": "r²SCAN, by Fröhlich's model and Feynman's solution of it, from the band masses, the Born charges and the vibrations at Γ", "program": "dft", "known_error": "In our tests on six simple semiconductors and halides, the electrons' coupling lay within 20% of the value that follows from measurements in five (listed by Devreese, arXiv:cond-mat/0004497) and was half of it in CuCl (whose measured phonon we took from memory), and holes, edges of d or f bands and compounds of Pb, Bi or Po weren't tested."}, "notes": ["Masses are in electron masses, at the polar phonons' energy from each band edge, and α is the Fröhlich coupling. The model leaves out short-range forces, which can trap a carrier whatever its α.", "Here k is in the reciprocal vectors of the cell that is given.", "The remaining notes are on the crystal's structure and ground state.", "The gap in r²SCAN is typically 20 to 30% too narrow, by our tests."], "caution": "Some of these results are doubtful; see the notes after them.", "structure": {"cell": {"a": 9.456, "c": 7.57}, "sites": [["K", "1a", 0, 0, 0], ["K", "2d", "1/3", "2/3", 0.0074], ["K", "6g", 0.0018, 0.3345, 0.2561], ["Sc", "1b", 0, 0, 0.5], ["Sc", "2d", "1/3", "2/3", 0.5321], ["P", "6g", 0.0119, 0.672, 0.273], ["O", "6g", 0.0069, 0.1832, 0.6603], ["O", "6g", 0.0657, 0.6996, 0.082], ["O", "6g", 0.1444, 0.6624, 0.3861], ["O", "6g", 0.1535, 0.4878, 0.7017]], "relaxed_in": "r²SCAN", "starting_structure": "a measured one from the Crystallography Open Database"}, "values": {"electron_frohlich_coupling": 7.68, "electron_polaron_binding_meV": null, "electron_polaron_mass_m_e": null, "hole_frohlich_coupling": null, "hole_polaron_binding_meV": null, "hole_polaron_mass_m_e": null, "mean_longitudinal_polar_phonon_meV": 51}, "ground_state": {"method": "r²SCAN", "program": "dft", "energy_above_hull_meV_per_atom": 0, "magnetic_order": "none"}, "notes_on_the_results": {"notes": ["ε∞ is 2.75 and ε₀ is 10.1, and 1/ε∞ − 1/ε₀, as a mean over directions, is 0.264. The longitudinal polar modes that screen most lie between 18 and 142 meV. One mean stands for them only roughly.", "Electrons, at Γ: the conductivity mass is 2.4, and α uses ⟨√m⟩² = 2.6. Summed over the polar modes, α is 7.68, and with a mean phonon of 51 meV the length √(ħ/2mω) is 5.3 Å. The polaron is bound by 466 meV, and its mass is 100. By direction and band, the masses run from about 1.8 to 8.5 or more, so one mass stands for them only roughly. The polaron's binding and mass count as no value, since so strongly coupled a carrier may well trap itself and hop, which a large polaron's model doesn't describe.", "Holes, at A: the conductivity mass is 5.3, and α uses ⟨√m⟩² = 7.2, over 2 bands. Summed over the polar modes, α is 12.64, and with a mean phonon of 51 meV the length √(ħ/2mω) is 3.2 Å. The polaron is bound by 1020 meV, and its mass is 3500. With the band's anisotropy, the coupling is taken to add to the polaron's mass as α = 14.35 would in a round band. The bands' mixing, which is left out, would make the polaron heavier. By direction and band, the masses run from about 2.4 to 46 or more, so one mass stands for them only roughly. The polaron's binding and mass are unsure, since so strongly coupled a carrier may well trap itself and hop, which a large polaron's model doesn't describe. None of these numbers for the holes counts as a value, since in r²SCAN another valley at a point near k = (0.31, 0.32, 0.2), or a flat stretch of the band, lies within 0.05 eV of their edge, and the model leaves that out.", "The lowest vibration at Γ, at 24 cm⁻¹, is too near zero to tell whether the crystal would distort."]}, "run_times": {"this_property": ["r²SCAN DFPT Γ-point phonons, permittivity and Born charges with their ground state (42 atoms, 18 k-points, further k-points of its own for the field's response): 94 s on 16 vCPUs (Intel Xeon).", "r²SCAN single point with band energies, 4 runs (42 atoms, 18 k-points): from 11 s (bands at 19 k-points) to 44 s (bands at 77 k-points) on 16 vCPUs (Intel Xeon), summing to 1.9 min.", "Together these used 55 vCPU-minutes."]}}